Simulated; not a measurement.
{"step": "the O vacancy + H₂ → 2 H on its cations", "site": "a vacancy of O", "place": "0.9 Å into the amorphous Al₂O₃ from interface 1, amorphous ZrO₂ under amorphous Al₂O₃", "stack": "amorphous ZrO₂ on amorphous Al₂O₃", "series": ["the reactions of one O vacancy (at O201, a vacancy of O) in a stack of amorphous ZrO₂ on amorphous Al₂O₃, by the reagent", "the step the O vacancy + H₂ → 2 H on its cations, at the O vacancy of amorphous Al₂O₃ in a stack of amorphous ZrO₂ on amorphous Al₂O₃, by its depth at interface 1, amorphous ZrO₂ under amorphous Al₂O₃", "the O vacancy + H₂ → 2 H on its cations, at the vacancy that O201 leaves in a stack of amorphous HfO₂ on amorphous Al₂O₃, and in stacks made from the same glass, by the share of Zr among Hf and Zr"], "model": "The clean cell has 250 atoms and is 11.0 × 11.0 Å in the plane. It repeats 12 Å of amorphous ZrO₂ and 11 Å of amorphous Al₂O₃, with no vacuum. The periodic stack has 12 Å of amorphous ZrO₂ and 11 Å of amorphous Al₂O₃, with two abrupt interfaces and no hydrogen. Both glasses were melted and quenched together, with walls to keep their cations from mixing, on the learned potential NEP89, and then annealed on the learned potential PET-MAD, while a restraint kept the layers from polarising along the normal. This one was chosen from 8 that r²SCAN relaxed, by their energies, gaps, built-in fields and odd coordinations. It was made with Hf, of which Zr then replaced all. r²SCAN aged it by keeping whichever of 294 local disturbances lowered it, and relaxed its atoms and its period at a fixed area. The glass rearranged a little on that replacement, with atoms moving by up to 1.3 Å. It is one model of many possible local structures.", "method": "Plane-wave PAW DFT in our DFT code, with waves that fade out about a cutoff of 510 eV and end at 561, the one k-point (¼, ¼, ¼) and 0.01 eV of Gaussian smearing. A model of springs sketched routes for this step, with its possible partners and the sides from which they meet. A learned potential followed those, and proposed 2 routes. The meta-GGA r²SCAN took a single point at each one's top, and relaxed the ends of each, with all atoms free in a fixed lattice. It ran a climbing-image nudged elastic band of five inner images on 2 of them, and the one with about the lowest top is given, with a preference for the named bonds and for low ends. The screened hybrid HSE06 then relaxed that route's ends and band again. The values in the double range-separated hybrid HISS are single points on HSE06's structures. The values in r²SCAN+rVV10 and the GGA RPBE are single points on r²SCAN's structures. The periodic images of each stage's fitted dipole are removed by this study's own model of layered dielectrics. Every functional's start, top and end were solved with a search for lower electronic states. This is one step at one site of one model, and another mechanism can be lower. The energies have no vibrations, tunnelling or temperature.", "known_errors": "Against 10 measured activation energies of H₂'s reaction with dangling bonds and of the H's loss, with zero-point terms, HSE06 was 0.35 eV off on average (16% of their size). That missed our marks, but beat predicting no change between like cases. The others' mean misses were: HISS 0.36 eV (17%), r²SCAN 0.39 eV (18%). At the Si and Ge of a channel, its barriers counted from H₂ in the gas were on average 0.33 eV too low (21%), and its energies to free an H atom 0.48 eV too high (18%). Some of the measured barriers count from H₂ dissolved in the oxide, which could move that first error by 0.1 eV (6%) either way. Those are all in Si, SiGe, SiC or SiO₂, and no other material's, passivant's or step's energy was checked. In 162 cases drawn at random, a wider search from another seed found a top over 0.1 eV lower in r²SCAN for 11, by up to 1.05 eV (65% of its barrier). In 124 cases, VASP's r²SCAN barrier on the same structures differed by 0.01 eV on average (0.9%). A site alone was relaxed once from the clean stack's structure, with no search for lower forms. ", "conventions": "The reaction energy is the end's less the start's. Each is this route's own local minimum, with the reactants or the products side by side, and their lowest form can lie well under it. Atoms keep their numbers in the clean stack, but for added ones and the site's own H, which follow those, and z runs across the layers. Each near atom is given in one periodic image, so a bond may cross the cell's edge. An IAO charge is an atom's charge in our DFT code's intrinsic atomic orbitals.", "bonds_in_HSE06": {"broken": ["H251–H252"], "formed": ["Zr17–H251", "Zr17–H252", "Al123–H252", "Al158–H251"]}, "barrier_eV": {"HSE06": 0.37, "HISS": 0.38}, "reverse_barrier_eV": {"HSE06": 2.06, "HISS": 2.21}, "reaction_energy_eV": {"HSE06": -1.69, "HISS": -1.83}, "agreement_of_the_functionals": {"spread_of_the_barrier": "0.06 eV, or 16% of HSE06's barrier", "all_give_the_reaction_energy_one_sign": true}, "paths": {"HSE06": {"distance_along_it_angstrom": [0.0, 0.83, 1.62, 2.36, 3.13, 3.84, 4.51], "uncorrected_energy_eV": [0.0, 0.16, 0.37, 0.04, -0.87, -1.45, -1.69], "lengths_angstrom": {"Zr17–H251": [3.32, 2.82, 2.32, 2.06, 2.16, 2.18, 2.23], "Zr17–H252": [3.74, 3.27, 2.55, 1.95, 1.87, 1.94, 2.0], "Al123–H252": [2.69, 2.71, 2.75, 2.77, 2.54, 1.95, 1.75], "Al158–H251": [2.67, 2.51, 2.35, 1.96, 1.6, 1.59, 1.61], "H251–H252": [0.76, 0.77, 0.79, 1.04, 1.6, 1.78, 1.95]}}}, "rates": {"about": "Estimates as (kT/h) exp(−barrier/kT), with any zero-point term above, and with no entropy or tunnelling. They are for atoms that already lie as at that end, so the supply of a reactant isn't in them. A barrier under 0.15 eV has none, nor has a path with no top between its ends, or an end that is held or that lies over a dip. The isotope ratio is from the harmonic partition functions of the modes above. An error of 0.1 eV is a factor of 18 at 125 °C, and of 6 at 400 °C.", "forward at 125 °C": {"log10_per_second": {"HSE06": 8.8, "HISS": 8.7}, "spread_in_decades": 0.7, "rate_over_that_with_D_for_every_moving_H": 1.8}, "forward at 400 °C": {"log10_per_second": {"HSE06": 10.7, "HISS": 10.6}, "spread_in_decades": 0.5, "rate_over_that_with_D_for_every_moving_H": 1.7}, "reverse at 125 °C": {"log10_per_second": {"HSE06": -12.9, "HISS": -14.8}, "spread_in_decades": 3.9, "rate_over_that_with_D_for_every_moving_H": 1.2}, "reverse at 400 °C": {"log10_per_second": {"HSE06": -2.1, "HISS": -3.3}, "spread_in_decades": 2.4, "rate_over_that_with_D_for_every_moving_H": 1.2}}, "electrons_in_HSE06": {"gap of amorphous ZrO₂, eV": 5.06, "start": {"iao_charges": {"H251": 0.06, "H252": -0.02, "Al158": 0.65, "Al123": 1.21, "Zr17": 1.54}, "localised orbitals over the valence edge of amorphous ZrO₂": [{"eV": 2.73, "spin": "both", "filling": 1.0, "largest_shares": {"Al158": 0.34, "Zr17": 0.16, "H251": 0.12}}, {"eV": 5.28, "spin": "both", "filling": 0.0, "largest_shares": {"Zr17": 0.2, "Zr2": 0.12, "Zr15": 0.08, "O210": 0.04}}]}, "top": {"iao_charges": {"H251": 0.01, "H252": -0.03, "Al158": 0.74, "Al123": 1.27, "Zr17": 1.45}, "localised orbitals over the valence edge of amorphous ZrO₂": [{"eV": 2.74, "spin": "both", "filling": 1.0, "largest_shares": {"Al158": 0.27, "Zr17": 0.2, "H251": 0.15, "H252": 0.09}}, {"eV": 5.29, "spin": "both", "filling": 0.0, "largest_shares": {"Zr17": 0.2, "Zr2": 0.09, "Zr15": 0.06, "O221": 0.04}}]}, "end": {"iao_charges": {"H251": -0.25, "H252": -0.28, "Al158": 1.11, "Al123": 1.18, "Zr17": 1.57}, "localised orbitals over the valence edge of amorphous ZrO₂": [{"eV": 0.68, "spin": "both", "filling": 1.0, "largest_shares": {"H252": 0.32, "H251": 0.21, "O100": 0.08, "O221": 0.07}}]}}, "ends_in_HSE06": {"start": [{"atom": "H251", "bonds_angstrom": {"H252": 0.762}}, {"atom": "H252", "bonds_angstrom": {"H251": 0.762}}, {"atom": "Al158", "bonds_angstrom": {"O245": 1.841, "O66": 1.851, "O232": 1.95, "Zr17": 3.363}, "bond_angles_degrees": [81.2, 92.7, 107.7, 108.5, 119.6, 131.4]}, {"atom": "Al123", "bonds_angstrom": {"O221": 1.766, "O116": 1.788, "O188": 1.8, "O100": 1.831}, "bond_angles_degrees": [88.0, 89.1, 101.9, 109.0, 115.4, 134.5]}, {"atom": "Zr17", "bonds_angstrom": {"O50": 2.071, "O197": 2.087, "O85": 2.132, "O210": 2.136, "O93": 2.384, "O81": 2.389, "Al158": 3.363}}], "end": [{"atom": "H251", "bonds_angstrom": {"Al158": 1.609, "Zr17": 2.226}, "bond_angles_degrees": [133.5]}, {"atom": "H252", "bonds_angstrom": {"Al123": 1.747, "Zr17": 2.0}, "bond_angles_degrees": [149.7]}, {"atom": "Al158", "bonds_angstrom": {"H251": 1.609, "O66": 1.783, "O245": 1.795, "O232": 1.824}, "bond_angles_degrees": [95.4, 97.9, 104.2, 114.8, 119.9, 124.5]}, {"atom": "Al123", "bonds_angstrom": {"H252": 1.747, "O221": 1.815, "O188": 1.838, "O116": 1.844, "O100": 1.851}}, {"atom": "Zr17", "bonds_angstrom": {"H252": 2.0, "O50": 2.06, "O197": 2.098, "O210": 2.145, "O85": 2.183, "H251": 2.226, "O93": 2.383, "O81": 2.464}}]}, "near_atoms_in_HSE06_angstrom": {"start": {"H252": [0.1, -0.36, 1.0], "H251": [-0.38, -0.59, 0.46], "O81": [0.66, 1.87, -0.77], "O100": [2.19, -0.45, -0.12], "O243": [-1.72, 1.18, 1.24], "Al127": [-1.15, 2.15, -0.13], "Zr17": [0.11, 0.49, -2.64], "Al172": [2.15, 1.43, 0.24], "Al123": [1.6, -2.17, -0.3], "O197": [-1.5, 1.6, -1.9], "Al157": [-1.36, -0.07, 2.47], "O188": [0.64, -2.81, 1.09], "Al158": [-1.57, -2.13, -1.37], "O186": [0.18, -0.67, 3.21], "O210": [2.23, 0.67, -2.74], "O73": [-2.44, -1.45, 2.19], "Al149": [0.8, -2.34, 2.84], "O221": [1.9, -2.71, -1.95], "Al152": [3.56, -0.99, 1.01], "O245": [-0.68, -3.7, -1.01], "O50": [0.85, -1.14, -3.68], "O232": [-3.33, -2.25, -0.53], "O116": [3.09, -2.7, 0.54], "O85": [-1.35, 0.19, -4.17], "Zr2": [3.01, -1.2, -3.04], "Al159": [0.1, -4.5, 0.67], "O66": [-1.75, -2.53, -3.16], "O238": [-3.97, -0.7, -2.63], "O93": [0.78, 1.92, -4.43], "Al134": [-4.83, -1.2, -1.08], "Zr29": [-2.94, -1.1, -4.29], "Al124": [-3.98, -3.97, -0.09], "O88": [-4.19, -4.08, -2.1]}, "top, those over 0.1 Å from the start": {"H252": [0.0, 0.0, 0.0], "H251": [-0.44, -0.52, -0.41], "O81": [0.7, 1.97, -0.71], "Zr17": [0.0, 0.3, -2.53], "Al158": [-1.67, -2.21, -1.47], "O210": [2.14, 0.57, -2.76], "O221": [1.83, -2.65, -1.92], "O50": [0.8, -1.2, -3.81], "O66": [-1.78, -2.63, -3.25], "O93": [0.82, 1.98, -4.51]}, "end, those over 0.1 Å from the start": {"H252": [0.47, -0.93, -1.16], "H251": [-1.45, -0.73, -1.47], "O100": [2.34, -0.34, -0.04], "O243": [-1.6, 1.11, 1.22], "Al123": [1.58, -2.0, -0.35], "O188": [0.58, -2.69, 1.03], "Al158": [-1.88, -2.28, -1.43], "O245": [-0.77, -3.64, -1.04], "O50": [0.78, -1.22, -3.67], "O232": [-3.45, -2.29, -0.5], "O66": [-1.88, -2.58, -3.19], "Al124": [-4.06, -4.0, -0.03]}}, "run_times": ["r²SCAN relaxation in our DFT code (250 atoms): 46 s on 16 vCPUs (AMD EPYC).", "r²SCAN single point with a search for lower states in our DFT code, 5 runs (249 to 251 atoms): 138 to 1,686 s each on 16 vCPUs (AMD EPYC, Intel Xeon).", "sketches of the reaction's routes from a model of springs: 4 s on 2 vCPUs (Intel Xeon).", "searches for saddles and their ends with a learned potential, and not DFT (251 atoms): 29 s on one shared H100.", "r²SCAN single point in our DFT code, 2 runs (251 atoms): 59 to 60 s each on 16 vCPUs (Intel Xeon).", "r²SCAN relaxation of a reaction's end in our DFT code, 5 runs (249 to 251 atoms): 72 to 265 s each on 16 vCPUs (AMD EPYC, Intel Xeon).", "r²SCAN elastic band in our DFT code, 2 runs (251 atoms): 947 to 1,289 s each on 16 vCPUs (AMD EPYC, Intel Xeon).", "HSE06 relaxation in our DFT code (250 atoms): 357 s on 16 vCPUs (AMD EPYC).", "HSE06 single point with a search for lower states in our DFT code (250 atoms): 613 s on 32 vCPUs (AMD EPYC).", "HSE06 relaxation of a reaction's end in our DFT code, 2 runs (251 atoms): 526 to 590 s each on 16 vCPUs (Intel Xeon).", "HSE06 elastic band in our DFT code (251 atoms): 4,587 s on 32 vCPUs (Intel Xeon).", "HSE06 single point with a search for lower states in our DFT code, 4 runs (249 to 251 atoms): 39 to 46 s each on one H100.", "HSE06 relaxation of a reaction's end in our DFT code (249 atoms): 19 s on one H100.", "HISS single point with a search for lower states in our DFT code, 4 runs (249 to 251 atoms): 55 to 69 s each on one H100.", "HISS single point with a search for lower states in our DFT code (250 atoms): 638 s on 32 vCPUs (AMD EPYC).", "RPBE single point with a search for lower states in our DFT code, 5 runs (249 to 251 atoms): 74 to 439 s each on 16 vCPUs (AMD EPYC, Intel Xeon).", "r²SCAN+rVV10 single point with a search for lower states in our DFT code, 5 runs (249 to 251 atoms): 218 to 599 s each on 16 vCPUs (AMD EPYC 9755, Intel Xeon).", "r²SCAN displacements of hydrogen in our DFT code, 3 runs (251 atoms): 328 to 585 s each on 16 vCPUs (AMD EPYC, Intel Xeon)."]}